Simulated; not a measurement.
{"property": "capture of carriers at a defect's level", "host": "zinc-blende GaSb", "formula": "GaSb", "space_group": "F-43m", "defect": "Ti on a site of Ga", "symbol": "Ti_Ga", "level": "(0/-1)", "series": ["Capture at the levels of Ti_Ga in zinc-blende GaSb", "Capture at the (0/-1) level of Ti_Ga in zinc-blende GaSb, alone and with a neighbouring defect", "Capture at the (0/-1) level of defects on a site of Ga in zinc-blende GaSb", "Capture at the (0/-1) level of Ti on a cation's site, in several hosts"], "method": "Every value is calculated by DFT, and not measured, in our plane-wave PAW DFT code. Each is under its method's name: the screened hybrid HSE06; DD-r²SCAN, which is r²SCAN with a share of 1/ε∞ = 0.072 of unscreened exact exchange; the middle-range hybrid HISS; or plain r²SCAN, whose gap is too narrow. The cell has 216 sites, on r²SCAN's lattice, with one mean-value k-point and smooth cutoffs centred on 330 eV (HSE06 and HISS) and 360 eV (DD-r²SCAN and r²SCAN). The defect's runs and the band edges take large frozen cores for Sb. Each charge's start came from a search of many sites, shapes and spins in r²SCAN and HSE06. HSE06 relaxed those starts. To find two states that a downhill path joins, one charge's structure is then given the other charge and relaxed. Each method relaxed both states at those spins, and followed each along the line through the minima, with closed shells kept unpolarised. Lower electronic states were searched for at both minima's structures, and not at the other points. The points take a looser SCF tolerance than the default, which moved a test's energy by under 0.2 meV. Where the carrier leaves its orbital on the defect, the difference of the two curves is extended as a straight line. Levels have Kumagai and Oba's correction (Phys. Rev. B 89, 195205), and count from that method's own band edges. The ions beyond the cell are added, as a second vibration that a point charge displaces, to the relaxation energies, Huang–Rhys factors, light, barriers and cross-sections. Cross-sections follow Alkauskas, Yan and Van de Walle (Phys. Rev. B 90, 075202), on each method's anharmonic curves. All take HSE06's electron–phonon coupling with the bands within 26 meV of the edge, uncorrected for the cell's charge, and a point charge's Sommerfeld factor at HSE06's harmonic mean mass. That analysis is by our own code. There is no spin–orbit coupling, dispersion term, vibrational entropy or narrowing of the gap by vibrations.", "lab_check": {"result": "This kind missed most of the marks that were set before it was compared with measurements. Only its levels passed. The figures are HSE06's, mostly for Si, Ge and GaN, and no gate oxide or silicon nitride was checked.", "levels": "Passed in HSE06 and DD-r²SCAN, and missed in the other two. 55 of 57 were found, and missed by 0.13 eV on average (10% of the gap), and by up to 0.67. DD-r²SCAN's missed by 0.13, HISS's by 0.18 and r²SCAN's by 0.28. Differences within a host missed by 0.14 eV, which is 90% of their mean size, though those over 0.2 eV had the right sign in 93% of pairs. The only three in oxides (Ga₂O₃ and ZnO) were all about 0.4 eV too shallow (34 to 71% of their depth). HSE06's gaps of GaN and AlN are 8% too narrow, and the other hybrids' 5 to 16% too wide. Oxides' gaps may be further off.", "relaxation_energies": "Missed. 20 were too large by 0.17 eV on average (53% of the measured mean), as an offset and not a factor, and the other hybrids' were larger still. In GaN about 0.07 eV of that comes from how the measured ones are defined. Changes within a host were good to 28%, and those over 0.1 eV had the right sign in 96% of pairs. Ten phonon energies were 37% too low, largely as they leave out the ions beyond the cell.", "light": "Missed. All 16 energies were too low, by 0.45 eV on average (17%; DD-r²SCAN's missed by 12% and HISS's by 11%) and by up to 1.3 in ZnO, though changes over 0.2 eV within a host all had the right sign. Ten widths in GaN were within 11% on average, but their order was unreliable.", "cross_sections": "Missed badly. 30 of 44 got a value. The 16 that release under three times their relaxation energy were off by a median factor of 10, and by up to 10⁵. The other 14 were off by a median factor of about 6,000, and by up to 10¹⁰ or more, nearly all too low, as were all 7 at attractive centres.", "barriers": "Missed. The cross-sections' own had a value for only 11, which missed by 0.02 eV on average, or as much as their size. Of the 16 classical barriers on the curves, 8 were under 0.1 eV, and the rest were 0.12 to 2.3 eV. So a high barrier or a small cross-section here doesn't show that the real capture is slow."}, "known_error": "A random sample, of 69 levels of 25 defects, was repeated in HSE06 in a cell about twice as large, at one k-point. In gaps over 2 eV the levels moved by 0.3% of the gap on average, the relaxation energies by 1.5% of their mean and the barriers by 5% of theirs. In narrower gaps those were 1.3%, 7% and 27%, the last mostly in a few cases. Cross-sections typically moved under twofold, but at worst by over 10⁵ (in Ge). By the later, fuller set of those repeats, about one in nine distances between the minima, and one in seven Huang–Rhys factors, moved by 10% or more. Searching 26 crossings in all coordinates changed their barriers by about 20% of their mean, and lowered 5 by over 0.1 eV. In a small cell, VASP's HSE06 repeated 172 sums of the two relaxation energies to 0.3% of their mean in the wider gaps, and to 0.5% in the narrower. In one more it ended in another electronic state, and was 55% higher. A barrier that rests on an extended curve is rough. Searching 47 defects again, with three times the random moves, found a state that was over 0.1 eV lower at 5 of their 154 stable charges (3%), all in oxides.", "definitions": "Q is the mass-weighted distance along the straight line from the higher charge's minimum (x = 0) to the lower's (x = 1). A charge's relaxation energy is its energy at the other's structure above its own minimum. Its phonon energy is from the cell's curvature along Q about that minimum, and its Huang–Rhys factor counts the phonons in its relaxation. A barrier on the curves is the least classical energy at which the two states meet, with the carrier at its band's edge. Tunnelling or a crossing off the line can make a real activation energy far lower, and a repulsive centre's field adds to it. Marcus's is (released − λ)²/4λ, for the mean relaxation energy λ, where the two are within twofold. A capture is inverted if it releases more than the final charge's relaxation energy. Light's energies are vertical ones, between the level and that band's edge. They're given where they lie in the gap and both charges keep the carrier on the defect, and don't show that it glows. A width is at half height, for a Gaussian. It takes one vibration along the line for all those in the cell, and so is narrower than they would give wherever soft and stiff ones both take part. A cross-section is for direct capture by many phonons alone, into one final structure, and is the coefficient over √(3kT/m), with the density-of-states mass. It leaves out capture through excited or hydrogen-like states, other vibrations, Auger capture and light, so a real one can be far larger. The carrier is taken to be in its band, though many oxides trap holes by themselves. A host's atom between the sites, with an empty site beside it, has sometimes just swung aside by about 1 Å, with its bonds whole. A small v is a vacancy.", "notes_with_values_in_HSE06_unless_they_name_another_method": ["Some of these results are doubtful; see the notes after them."], "band_gap_eV": {"HSE06": 0.76, "DD-r²SCAN": 0.71, "HISS": 1.08, "r²SCAN": 0.42}, "level_above_valence_band_eV": {"HSE06": 0.49, "DD-r²SCAN": 0.47, "HISS": 0.44, "r²SCAN": 0.39}, "distance_between_the_minima_u½Å": {"HSE06": 1.5, "DD-r²SCAN": 1.4, "HISS": 1.6, "r²SCAN": 1.32}, "longest_move_of_an_atom_Å": {"HSE06": 0.04, "DD-r²SCAN": 0.03, "HISS": 0.04, "r²SCAN": 0.03}, "part_of_each_relaxation_energy_from_ions_beyond_the_cell_eV": 0.01, "states": [{"charge": 0, "net_spin_μB": 1, "structure_in_HSE06": "One Ti lies on a 4-fold site of Ga, with 4 Sb at 2.73 Å.", "relaxation_energy_eV": {"HSE06": 0.06, "DD-r²SCAN": 0.05, "HISS": 0.07, "r²SCAN": 0.04}, "phonon_energy_meV": {"HSE06": 13, "DD-r²SCAN": 14, "HISS": 14, "r²SCAN": 13}, "Huang_Rhys_factor": {"HSE06": 3.9, "DD-r²SCAN": 3.5, "HISS": 4.6, "r²SCAN": 3.0}}, {"charge": -1, "net_spin_μB": 2, "structure_in_HSE06": "One Ti lies on a 4-fold site of Ga, with 4 Sb at 2.74 to 2.75 Å.", "relaxation_energy_eV": {"HSE06": 0.06, "DD-r²SCAN": 0.05, "HISS": 0.07, "r²SCAN": 0.04}, "phonon_energy_meV": {"HSE06": 14, "DD-r²SCAN": 14, "HISS": 14, "r²SCAN": 14}, "Huang_Rhys_factor": {"HSE06": 3.8, "DD-r²SCAN": 3.4, "HISS": 4.6, "r²SCAN": 2.9}}], "electron_capture": {"reaction": "Ti_Ga(0) + e⁻ → Ti_Ga(-1)", "centre": "neutral", "energy_released_eV": {"HSE06": 0.27, "DD-r²SCAN": 0.23, "HISS": 0.64, "r²SCAN": 0.03}, "barrier_on_the_curves_eV": {"HSE06": 0.22, "DD-r²SCAN": 0.17, "HISS": 1.29, "r²SCAN": 0.0}, "Marcus's_barrier_eV": {"HSE06": 0.21, "DD-r²SCAN": 0.17, "HISS": 1.19, "r²SCAN": 0.0}, "emitted_light_eV": {"HSE06": 0.22, "DD-r²SCAN": 0.18, "HISS": 0.57}, "its_width_at_0_K_eV": {"HSE06": 0.07, "DD-r²SCAN": 0.07, "HISS": 0.08}, "absorbed_light_that_frees_the_carrier_eV": {"HSE06": 0.33, "DD-r²SCAN": 0.28, "HISS": 0.71, "r²SCAN": 0.07}, "doubts_on_the_cross_section": "In HSE06 the capture releases over three times its relaxation energy, where one vibration gives far too little, and other routes usually take over.", "direct_multiphonon_cross_section_at_300_K_cm²": {"HSE06": 2.1e-19, "DD-r²SCAN": 7e-19, "HISS": "under 1e-24", "r²SCAN": 4.5e-18}, "in_HSE06": {"coupling_eV_per_u½Å": 0.0022, "coupling_taken_at": "Ti_Ga(0)", "Sommerfeld_factor_at_300_K": 1.0, "coefficient_at_300_K_cm³_per_s": 1.3e-11, "cross_section_cm²": {"150 K": 9.4e-21, "450 K": 1.1e-18}, "its_activation_energy_near_300_K_eV": 0.11}}, "hole_capture": {"reaction": "Ti_Ga(-1) + h⁺ → Ti_Ga(0)", "centre": "attractive", "energy_released_eV": {"HSE06": 0.49, "DD-r²SCAN": 0.47, "HISS": 0.44, "r²SCAN": 0.39}, "barrier_rests_on_an_extended_curve_in": "HSE06, DD-r²SCAN, HISS and r²SCAN", "barrier_on_the_curves_eV": {"HSE06": 0.86, "DD-r²SCAN": 0.93, "HISS": 0.49, "r²SCAN": 0.74}, "Marcus's_barrier_eV": {"HSE06": 0.85, "DD-r²SCAN": 0.9, "HISS": 0.48, "r²SCAN": 0.7}, "emitted_light_eV": {"HSE06": 0.43, "DD-r²SCAN": 0.42, "HISS": 0.37, "r²SCAN": 0.35}, "its_width_at_0_K_eV": {"HSE06": 0.07, "DD-r²SCAN": 0.07, "HISS": 0.08, "r²SCAN": 0.06}, "absorbed_light_that_frees_the_carrier_eV": {"HSE06": 0.55, "DD-r²SCAN": 0.52, "HISS": 0.51}, "doubts_on_the_cross_section": "In HSE06 the capture releases over three times its relaxation energy, where one vibration gives far too little, and other routes usually take over. The coupling along the line is very weak, as it is where symmetry forbids it, so other vibrations, or a band just past the edge, may carry the capture. An attractive centre often captures much faster through its hydrogen-like states.", "direct_multiphonon_cross_section_at_300_K_cm²": {"HSE06": "under 1e-24", "DD-r²SCAN": "under 1e-24", "HISS": 8.6e-24, "r²SCAN": "under 1e-24"}, "in_HSE06": {"coupling_eV_per_u½Å": 0.0001, "coupling_taken_at": "Ti_Ga(0)", "Sommerfeld_factor_at_300_K": 3.3}}, "agreement_between_methods": {"the_level_lies": {"in the gap's upper half": "HSE06, DD-r²SCAN and r²SCAN", "in the gap's lower half": "HISS"}, "the_lower_barrier_on_the_curves_is": {"the electron's": "HSE06, DD-r²SCAN and r²SCAN", "the hole's": "HISS"}, "the_electron's_capture_is": {"inverted": "HSE06, DD-r²SCAN and HISS", "not inverted": "r²SCAN"}, "the_hole's_capture_is": {"inverted": "HSE06, DD-r²SCAN, HISS and r²SCAN"}, "range_of_λ_among_the_hybrids_as_percent_of_its_mean": 33}, "atoms_in_HSE06": {"orbital_that_takes_the_carrier": "By Löwdin's projections at x = 0.5 and one k-point, which can make like atoms differ, it has 85% on Ti1 (mostly d), and 1% on the half of the atoms that is furthest from the defect.", "bonds_and_near_distances_that_change_most_Å_from_0_to_-1": ["Ga4–Sb4 2.662 → 2.629", "Sb1–Ga1 2.664 → 2.630", "Ga2–Sb2 2.661 → 2.628", "Ga3–Sb3 2.661 → 2.628", "Ga8–Sb4 2.649 → 2.629", "Sb2–Ga5 2.649 → 2.628"], "columns": "atom | place at x = 0, in Å from the defect's middle | move to x = 1, in Å | moments at x = 0 and 1, in μB | Bader charges likewise", "nearest_atoms": ["Ti1 | 0.00 0.00 0.00 | -0.01 0.01 -0.01 | 1.01 1.67 | 1.35 1.18", "Sb1 | 1.55 -1.55 -1.61 | 0.02 -0.02 0.01 | 0.00 0.04 | -0.69 -0.66", "Sb2 | 1.56 1.58 1.58 | 0.02 0.02 -0.01 | 0.00 0.04 | -0.69 -0.66", "Sb3 | -1.58 -1.56 1.58 | -0.02 -0.02 -0.01 | 0.00 0.04 | -0.69 -0.66", "Sb4 | -1.57 1.57 -1.59 | -0.03 0.03 0.00 | 0.00 0.04 | -0.70 -0.67", "Ga1 | 3.06 -3.06 -0.01 | 0.01 -0.01 -0.03 | 0.00 0.01 | 0.45 0.44", "Ga2 | 3.06 3.09 -0.01 | 0.01 0.01 0.03 | 0.00 0.01 | 0.45 0.44", "Ga3 | -3.09 -3.06 -0.01 | -0.01 -0.01 0.03 | 0.00 0.01 | 0.45 0.44", "Ga4 | -3.08 3.08 -0.02 | -0.01 0.01 -0.02 | 0.00 0.01 | 0.45 0.44", "Ga5 | -0.01 3.10 3.09 | 0.03 -0.01 -0.01 | 0.00 0.01 | 0.44 0.44", "Ga6 | -0.01 -3.08 -3.11 | 0.03 0.01 0.02 | 0.00 0.01 | 0.44 0.44", "Ga7 | 3.08 0.01 -3.11 | -0.01 -0.03 0.02 | 0.00 0.01 | 0.44 0.44", "Ga8 | -0.02 3.10 -3.10 | -0.02 0.00 0.01 | 0.00 0.01 | 0.45 0.44"]}, "curves_in_HSE06": {"columns": "x | Q in u½Å | the cell's energy in eV above its own minimum, of Ti_Ga(0) | of Ti_Ga(-1). Brackets mark a point that the curve leaves out, as one charge's electrons are changing their state there or before it, and a dash one that wasn't obtained.", "points": ["-7.73 | -11.62 | 2.585 | 3.300", "-5.57 | -8.37 | 1.387 | 1.939", "-3.57 | -5.37 | 0.589 | 0.972", "-1.69 | -2.54 | 0.136 | 0.347", "0.00 | 0.00 | 0.000 | 0.049", "0.25 | 0.38 | 0.003 | 0.028", "0.50 | 0.75 | 0.012 | 0.012", "0.75 | 1.13 | 0.028 | 0.003", "1.00 | 1.50 | 0.049 | 0.000", "2.68 | 4.02 | 0.363 | 0.145", "4.39 | 6.60 | (0.949) | 0.611", "6.09 | 9.15 | – | 1.411", "7.82 | 11.76 | – | 2.613"]}, "host_crystal": {"primitive_cell_Å": ["3.0663 -3.0663 0.0000", "-3.0662 0.0000 -3.0659", "3.0663 3.0663 0.0000"], "supercell_matrix": [[3, 6, 3], [3, 0, 3], [3, 0, -3]], "nearest_image_Å": 18.4, "means_over_directions_in_HSE06": {"optical_permittivity": 13.98, "static_permittivity": 15.2, "mean_longitudinal_optical_phonon_meV": 29}, "masses_of_one_band_and_valley_in_HSE06": {"electron": {"density_of_states": 0.035, "harmonic_mean": 0.035}, "hole": {"density_of_states": 0.45, "harmonic_mean": 0.082}}}, "notes_on_the_results": {"notes_with_values_in_HSE06_unless_they_name_another_method": ["In this host bonds that should be equal can come out slightly unequal. "]}, "run_times": ["HSE06 relaxation and search for lower electronic states in our DFT code, 3 runs (216 atoms): 47 to 108 s each on one H100.", "HSE06 in our DFT code: both charges' relaxations, the points of both curves, and the searches for lower electronic states (216 atoms): 613 s on one H100.", "HSE06 relaxation of the perfect supercell, and band edges in the primitive cell, in our DFT code (216 atoms): 20 s on one H100.", "HSE06 electron–phonon couplings with the band edges in our DFT code (216 atoms): 284 s on one H100.", "DD-r²SCAN in our DFT code: both charges' relaxations, the points of both curves, and the searches for lower electronic states (216 atoms): 660 s on one H100.", "DD-r²SCAN relaxation of the perfect supercell, and band edges in the primitive cell, in our DFT code (216 atoms): 17 s on one H100.", "HISS in our DFT code: both charges' relaxations, the points of both curves, and the searches for lower electronic states (216 atoms): 694 s on one H100.", "HISS relaxation of the perfect supercell, and band edges in the primitive cell, in our DFT code (216 atoms): 26 s on one H100.", "r²SCAN in our DFT code: both charges' relaxations, the points of both curves, and the searches for lower electronic states (216 atoms): 4,379 s on 32 vCPUs (AMD EPYC 9755).", "r²SCAN relaxation of the perfect supercell, and band edges in the primitive cell, in our DFT code (216 atoms): 69 s on 32 vCPUs (AMD EPYC 9755)."]}